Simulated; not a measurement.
{"formula": "Na2AgPbCl8", "space_group": "P-1", "property": "effective masses", "method": {"name": "r²SCAN+rVV10 without spin–orbit coupling or phonons, as the bare bands' conductivity masses, averaged over each edge's carriers at 300 K", "program": "The DFT code and BoltzTraP2 26.3.1"}, "notes": ["A carrier's mass is the harmonic mean over directions.", "The distance to the next band is the least at one k-point, among the states within 0.1 eV of the edge.", "The moments are held in their order, which a real crystal may have lost at 300 K. Another order, even of nearly the same energy, can halve or double a heavy mass.", "Values are capped at 50 mₑ. A heavier mass is only rough, and the interpolation's noise can make it far too light.", "The remaining notes are on the crystal's structure and ground state.", "Without a U, the gap in r²SCAN+rVV10 of a compound with moments on an open d shell can be several times too narrow.", "r²SCAN+rVV10 can choose the wrong magnetic order, or give one to a crystal that really has none."], "caution": "Some of these results are doubtful; see the notes after them.", "structure": {"cell": {"a": 6.087, "b": 6.292, "c": 8.072, "alpha": 86.21, "beta": 85.16, "gamma": 85.44}, "sites": [["Na", "2i", 0.4915, 0.4804, 0.7594], ["Ag", "1a", 0, 0, 0], ["Pb", "1b", 0, 0, 0.5], ["Cl", "2i", 0.2118, 0.1399, 0.7377], ["Cl", "2i", 0.2435, 0.6549, 0.5079], ["Cl", "2i", 0.2568, 0.1525, 0.2719], ["Cl", "2i", 0.2466, 0.6795, 1.0036]], "relaxed_in": "r²SCAN+rVV10", "starting_structure": "a calculated one from the Alexandria database"}, "values": {"electron_mass_mₑ": 29, "electron_masses_by_direction_mₑ": {"at 2° from [1−10]": 14, "at 18° from the normal to the ab plane": 35, "at 18° from [110]": "over 50"}, "electron_density_of_states_mass_mₑ": 16, "effective_density_of_conduction_states_at_300_K_per_cm3": 1.6e+21, "distance_to_the_next_conduction_band_of_its_spin_eV": 0.12, "hole_mass_mₑ": 12, "hole_masses_by_direction_mₑ": {"at 2° from [1−10]": 4.7, "at 11° from [11−1]": 38, "at 5° from [111]": "over 50"}, "hole_density_of_states_mass_mₑ": 11, "effective_density_of_valence_states_at_300_K_per_cm3": 8.7e+20, "distance_to_the_next_valence_band_of_its_spin_eV": 0.45}, "ground_state": {"method": "r²SCAN+rVV10", "program": "dft", "energy_above_hull_meV_per_atom": 59, "magnetic_order": "antiferromagnetic"}, "notes_on_the_results": {"notes": ["Electrons: 14.1 mₑ at 2° from [1−10], 34.6 at 18° from the normal to the ab plane and 200 at 18° from [110], with a harmonic mean of 28.7. Their density-of-states mass, with all bands and valleys, is 15.9 mₑ. At the edge's own wavevector, the next band of its spin lies 0.39 eV higher. Among the states within 0.1 eV of the edge, that vertical distance falls to about 0.12 eV.", "Holes: 4.71 mₑ at 2° from [1−10], 38.3 at 11° from [11−1] and 170 at 5° from [111], with a harmonic mean of 12.3. Their density-of-states mass, with all bands and valleys, is 10.7 mₑ. At the edge's own wavevector, the next band of its spin lies 0.48 eV lower. Among the states within 0.1 eV of the edge, that vertical distance falls to about 0.45 eV.", "The gap of these bands, 0.69 eV, is well under HSE06's, 1.65, so their edges may be other states than the real ones, or have other shapes.", "The magnetic cell is twice as large as the crystal's primitive cell. That folds the bands, so the next band can be the same one, brought from another wavevector."], "on_the_method": {"known_error": "We have no test on magnets or on bands as narrow as its electrons' and holes', whose masses depend strongly on the functional, and whose real carriers often hop as small polarons."}}, "run_times": {"this_property": ["r²SCAN+rVV10 single point with band energies, 6 runs (24 atoms, 72 k-points, spin-polarised): from 43 s (bands at 7 k-points) to 2.2 min (bands at 320 k-points) on 16 vCPUs (Intel Xeon), summing to 9.3 min.", "BoltzTraP2, band interpolation and Boltzmann transport (24 atoms, 10 bands, 310 irreducible k-points): 5 s on 4 vCPUs (AMD EPYC).", "Together these used 2.5 vCPU-hours."]}}